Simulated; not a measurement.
{"formula": "Ti3CS", "space_group": "Cmcm", "property": "orbital make-up of the electronic states", "method": {"name": "r²SCAN, with Löwdin's projections of the states", "program": "our DFT code", "known_error": "In our tests on 61 crystals, our DFT code and VASP agreed within 0.05 eV on a centre and 1 point on a share nine times in ten, but another choice of orbitals often changes a share by 10 to 60% of itself, and typically moves a centre by 0.1 eV, or by 0.3 for an early metal's d and 0.7 for a metal's p."}, "notes": ["Our DFT code projects the states on free atoms' orbitals, made orthogonal by Löwdin's method, and our own script averages over energy, so counts and shares are approximate.", "A shell's centre is the mean energy of the middle 80% of its filled states, over all its element's atoms, and its marks are the means around their 10% and 90% points. Its count includes its share of the bonds, so a formally empty shell has one too.", "Energies are from the Fermi level, and states are counted down to −17 eV. A shell may have gaps between its marks, so its centre is a mean and needn't be a level. Weight in a distant band can pull a mark far out, and the centre too.", "Densities of states are of both spins, and are converged to about 5%, except beside narrow peaks and in dips. Those at the Fermi level are averaged over about 0.1 eV, so beside a steep edge they take in its tail.", "The rest of the states lies in shells that aren't named, such as most elements' outer s, or in no orbital, as between the atoms. Most metals' empty p shells aren't projected on, so their neighbours' counts and shares take in part of that weight."], "values": {"filled_shells": {"Ti 3d": {"electrons_per_atom": 3.0, "centre_eV": -2.46, "lower_mark_eV": -7.3, "upper_mark_eV": -0.5}, "C 2p": {"electrons_per_atom": 3.4, "centre_eV": -3.73, "lower_mark_eV": -5.1, "upper_mark_eV": -2.8}, "S 3p": {"electrons_per_atom": 4.6, "centre_eV": -6.21, "lower_mark_eV": -7.5, "upper_mark_eV": -4.1}}, "states_at_the_fermi_level_per_eV_per_atom": 0.43, "mean_states_per_eV_per_atom_in_ranges_from_the_fermi_level": {"−1.5 to 0 eV": 0.58, "−0.3 to 0 eV": 0.34, "0 to 0.3 eV": 0.44, "0 to 1.5 eV": 0.75}, "shares_at_the_fermi_level_percent": {"Ti 3d": 86, "C 2p": 3, "S 3p": 3, "the rest": 7}, "states_at_the_fermi_level_per_eV_per_atom_of_its_element": {"Ti 3d": 0.62, "C 2p": 0.071, "S 3p": 0.065}}, "structure": {"cell": {"a": 3.179, "b": 10.311, "c": 7.875}, "sites": [["Ti", "4c", 0, 0.0644, 0.25], ["Ti", "8f", 0, 0.3681, 0.06], ["C", "4a", 0, 0, 0], ["S", "4c", 0, 0.7414, 0.25]], "relaxed_in": "r²SCAN", "starting_structure": "a calculated one from the Alexandria database"}, "ground_state": {"method": "r²SCAN", "program": "our DFT code", "energy_above_hull_meV_per_atom": 0, "magnetic_order": "none"}, "notes_on_the_results": {"notes": ["Within 1.5 eV of the Fermi level the density of states, per eV and atom and averaged over about 0.1 eV, is highest (1.00) at +1.30 eV. Within 1.5 eV of the Fermi level it is lowest (0.31) at −0.20 eV."]}, "run_times": {"this_property": ["Our DFT code, r²SCAN single point with density of states (10 atoms, 720 k-points, 4,356-point k-mesh for the density of states): 33 s on 16 vCPUs (AMD EPYC)."]}}